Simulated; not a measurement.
{"formula": "BaEuH2I2", "space_group": "P4mm", "property": "relaxed structure and formation energy", "method": {"name": "r²SCAN+rVV10", "program": "our DFT code"}, "notes": ["A learned potential took the relaxation's first steps, and DFT finished it. No distortion of lower symmetry was looked for, except any that an order of spins or orbitals brings, so the crystal may be unstable against one.", "The values with spin–orbit coupling rest on a further run, with no atom moved and the spins started along c. All the others leave it out. In our tests on six compounds, our DFT code and VASP differed by 0.01 eV per atom on average in the coupling's effect on the formation energy.", "The hull is built from a list of measured and predicted phases of these elements, in the same method. Most of those were relaxed by a learned potential and then loosely by DFT, which in a few left the potential's cell as it was.", "The formation energy leaves out zero-point energy, which matters with so much hydrogen.", "A label such as I1 counts that element's sites, in the structure's order.", "Our list of phases has no other structure of this formula, so none was compared.", "r²SCAN can make the volume of a compound of divalent Eu 5% too small.", "Its gap is called direct or indirect in the zone of the magnetic cell, which is twice as large as the crystal's primitive cell and folds its bands. r²SCAN puts europium's filled 4f states too high, so the real gap may be much wider than r²SCAN's.", "With spin–orbit coupling a gap in r²SCAN+rVV10 is usually too narrow, so it needn't be nearer the real one than the gap without.", "r²SCAN+rVV10 can choose the wrong magnetic order, or give one to a crystal that really has none."], "values": {"formation_energy_eV_per_atom": -1.38, "energy_above_hull_meV_per_atom": 29, "cohesive_energy_eV_per_atom": 3.41, "band_gap_eV": 0.97, "gap_is_direct": false, "least_direct_gap_eV": 1.01, "density_g_per_cm3": 5.76, "volume_Å3_per_atom": 26.19, "magnetic_order": "antiferromagnetic", "kind_of_order_is_decided_in_this_method": true, "net_moment_μB_per_formula_unit": 0.0, "formation_energy_with_spin_orbit_eV_per_atom": -1.368, "band_gap_with_spin_orbit_eV": 0.7, "dimensions_of_bonding": 3, "is_polar": true, "nearest_neighbours_Å": {"Eu–H": 2.56, "Ba–H": 2.65, "H–I": 3.35, "Ba–I": 3.49}, "neighbours": {"Ba": "4 H at 2.65 Å and 6 I (4 at 3.49, 1 at 3.88 and 1 at 3.89 Å)", "Eu": "4 H at 2.56 Å and 5 I (4 at 3.43 and 1 at 3.72 Å) [1 more I at 4.05 Å]", "H": "2 Eu at 2.56 Å and 2 Ba at 2.65 Å", "I1": "4 H at 3.35 Å, 4 Eu at 3.43 Å and 2 Ba at 3.88 and 3.89 Å", "I2": "4 Ba at 3.49 Å and 1 Eu at 3.72 Å"}, "lowest_mixture_of_other_formulas": [{"formula": "Eu2H3I", "space_group": "P-3m1", "share_of_atoms": 0.5, "formation_energy_eV_per_atom": -1.035, "structure_is_by_analogy": true}, {"formula": "BaHI", "space_group": "P4/nmm", "share_of_atoms": 0.25, "formation_energy_eV_per_atom": -1.47, "structure_is_from": "the Materials Project"}, {"formula": "BaI2", "space_group": "Pnma", "share_of_atoms": 0.25, "formation_energy_eV_per_atom": -2.096, "structure_is_from": "the Materials Project"}], "energy_above_that_mixture_meV_per_atom": 29}, "structure": {"cell": {"a": 4.499, "c": 7.762}, "sites": [["Ba", "1a", 0, 0, 0], ["Eu", "1b", 0.5, 0.5, 0.3369], ["H", "2c", 0.5, 0, 0.1801], ["I", "1a", 0, 0, 0.5006], ["I", "1b", 0.5, 0.5, 0.8156]], "relaxed_in": "r²SCAN+rVV10", "before_relaxation": {"source": "a calculated one from the Open Quantum Materials Database", "space_group": "P4mm", "cell": {"a": 4.398, "c": 8.616}, "sites": [["Ba", "1a", 0, 0, 0], ["Eu", "1b", 0.5, 0.5, 0.3131], ["H", "2c", 0.5, 0, 0.169], ["I", "1a", 0, 0, 0.4681], ["I", "1b", 0.5, 0.5, 0.8117]]}}, "notes_on_the_results": {"notes": ["Through its 4 H and 6 I, Ba shares faces with 4 Ba and 4 Eu, edges with 4 Eu, and corners with 6 Ba. Through its 4 H and 5 I, Eu shares faces with 4 Ba and 4 Eu, edges with 4 Ba, and corners with 4 Eu.", "The crystal's strongest bonds, judged by their lengths, formed layers before its relaxation, and now form a three-dimensional network. A bond that joins them, Eu–I, has shortened from 4.30 to 3.72 Å.", "The formation energy is relative to bcc Ba, distorted bcc Eu (antiferromagnetic in r²SCAN+rVV10), H₂ molecules and solid I₂."], "on_the_method": {"known_error": "On compounds with a large volume per atom in our tests, it missed measured formation enthalpies by 0.06 eV per atom and volumes by 1.7% on average. Its competing phases and elements may have used any of our builds. Put on one zero, their energies agreed within 0.13 meV per atom in nine of ten, but about one magnetic run in fifty ended in another state."}}, "run_times": {"relaxation_and_ground_state": ["The learned potential PET-OMat, first guess at the structure, which DFT may not use (6 atoms): 11 s on 4 vCPUs (Intel Xeon).", "Our DFT code, r²SCAN+rVV10 single point, 17 runs (spin-polarised): from 16 s (6 atoms, 64 k-points) to 58 s (6 atoms, 294 k-points) on 4 vCPUs (Intel Xeon), summing to 8.8 min.", "Our DFT code, r²SCAN+rVV10 single point, 2 runs (12 atoms, spin-polarised): 15 s (144 k-points) and 15 s (128 k-points, light settings) on 16 vCPUs (Intel Xeon).", "Our DFT code, r²SCAN+rVV10 relaxation (6 atoms, 100 k-points, spin-polarised, 7 steps): 40 s on 4 vCPUs (Intel Xeon).", "Our DFT code, r²SCAN+rVV10 relaxation, 3 runs (spin-polarised): from 10 s (12 atoms, 75 k-points, 2 steps) to 27 s (6 atoms, 128 k-points, 2 steps) on 16 vCPUs (Intel Xeon), summing to 60 s.", "Our DFT code, r²SCAN+rVV10 single point with band energies, 3 runs (12 atoms, 144 k-points, spin-polarised): from 14 s (bands at 6 k-points) to 17 s (bands at 16 k-points) on 16 vCPUs, summing to 46 s.", "Our DFT code, r²SCAN+rVV10 single point with band energies (12 atoms, 36 k-points, bands at 10 k-points, spin-polarised): 29 s on 4 vCPUs (Intel Xeon).", "Our DFT code, r²SCAN+rVV10+SOC single point with band energies, 2 runs (12 atoms, 36 k-points): 11 s (bands at 10 k-points) and 24 s (with a search for the band edges over many further k-points) on 16 vCPUs.", "Together these used 86 vCPU-minutes."]}}